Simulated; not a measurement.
{"formula": "Zr2VS4", "space_group": "C2/m", "property": "electric field gradients and quadrupole couplings", "method": {"name": "r²SCAN", "program": "dft", "known_error": "In our tests on 74 crystals, none a known magnet or with a U, 83 quadrupole couplings lay typically 10% from the measured ones, but small ones can be far off, and in four salts with nearly degenerate d orbitals Fe's Mössbauer splittings were mostly 1.6 to 3 times too large."}, "notes": ["The gradients are for atoms at rest. Vzz is the tensor's principal value of largest size. A coupling is the size of eQVzz/h, for the isotope's tabulated quadrupole moment Q (Stone, IAEA, INDC(NDS)-0833, 2021). A site's number counts its element's sites in the structure's order.", "The gradients are those of the magnetic state, whose order, uneven filling of the orbitals or slight distortion can give a site a gradient or an asymmetry that the structure's symmetry forbids. Where it makes a site's atoms differ, the largest is given. An NQR line leaves out the hyperfine field of that order, which would split it.", "The remaining notes are on the crystal's structure and ground state.", "Without a U, r²SCAN can turn an insulating sulfide or selenide with moments into a metal, as r²SCAN did GaV₄S₈ in our tests, though most such metals had no gap in HSE06 either.", "r²SCAN can give a metal moments that are too large, or that the real one lacks, and can choose the wrong order."], "caution": "Some of these results are doubtful; see the notes after them.", "values": {"sites": {"Zr": {"Vzz_1e21_V_per_m2": -4.81, "asymmetry": 0.05, "isotope": "91Zr", "quadrupole_coupling_size_MHz": 20.5, "highest_NQR_line_MHz": 6.14}, "V": {"Vzz_1e21_V_per_m2": -1.61, "asymmetry": 0.89, "Vzz_axis": "towards a neighbouring S", "isotope": "51V", "quadrupole_coupling_size_MHz": 2.02, "highest_NQR_line_MHz": 0.397}, "S1": {"Vzz_1e21_V_per_m2": -2.04, "asymmetry": 0.38, "isotope": "33S", "quadrupole_coupling_size_MHz": 3.42, "highest_NQR_line_MHz": 1.75}, "S2": {"Vzz_1e21_V_per_m2": -2.81, "asymmetry": 0.35, "isotope": "33S", "quadrupole_coupling_size_MHz": 4.71, "highest_NQR_line_MHz": 2.4}}}, "structure": {"cell": {"a": 13.625, "b": 3.533, "c": 6.251, "beta": 117.4}, "sites": [["Zr", "4i", 0.2578, 0, 0.2466], ["V", "2a", 0, 0, 0], ["S", "4i", 0.1166, 0, 0.7948], ["S", "4i", 0.3781, 0, 0.7179]], "relaxed_in": "r²SCAN", "starting_structure": "a calculated one from the Alexandria database"}, "ground_state": {"method": "r²SCAN", "program": "dft", "energy_above_hull_meV_per_atom": 27, "magnetic_order": "antiferromagnetic"}, "notes_on_the_results": {"notes": ["By Löwdin's projections, V's d orbitals hold 3.80 electrons, and dxy + dx²−y² − (dxz + dyz)/2 − dz² is −0.02, with z along the axis of Vzz. These counts move charge from anions to cations, so they compare only between sites with like neighbours, and to about 0.03 electron. A positive imbalance makes Vzz more positive, but uneven p orbitals, which aren't counted, often outweigh it.", "At Zr, S1 and S2, a coarser mesh of k-points may change the gradient by up to a quarter, or by 0.04 × 10²¹ V/m² where it is small.", "Where the asymmetry is near 1, Vzz's sign and axis say little."]}, "run_times": {"this_property": ["r²SCAN single point with electric field gradients, 2 runs (28 atoms, spin-polarised): 96 s (120 k-points) and 2.7 min (192 k-points) on 16 vCPUs (Intel Xeon).", "r²SCAN single point (28 atoms, 192 k-points, spin-polarised): 3.0 min on 16 vCPUs (Intel Xeon).", "Together these used 2.0 vCPU-hours."]}}